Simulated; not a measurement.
{"formula": "Ba3Pd7Al2", "space_group": "R-3m", "property": "optical response and colour of a metal", "method": {"name": "r²SCAN", "program": "dft", "known_error": "In our tests on 21 metals, its reflectance near 633 nm missed the measured one by 4 percentage points in the median, but by 19 to 28 in copper, TiN and AuAl₂, and in an earlier test by 38 in VN."}, "notes": ["The spectrum is that of independent particles, without local fields or spin–orbit coupling. The free electrons' damping isn't calculated, but taken as 0.1 eV. The transitions between bands are smeared by 0.1 eV, and their lifetimes, which would smooth peaks and dips, are left out.", "A reflectance is a flat surface's at normal incidence, and the colour is that of its mirror reflection in daylight. They and ε are means over polarisations. The film is free-standing and has that mean ε, and the sunlight is AM1.5G. The sphere is far smaller than the wavelength, and a value for a range is a mean over photon energy.", "The lowest plasmon is taken as the first energy at which ε₁ rises through zero with an ε₂ under 2, or under 5 if that zero is sharp. The strongest peak of energy loss can lie far higher. Over 8 eV ε₁ often grazes zero, so the plasmon can be many eV wide, and another zero could have counted. Its energy hasn't been tested against measurement."], "values": {"unscreened_plasma_energy_of_free_electrons_eV": 3.2, "least_unscreened_plasma_energy_over_polarisations_eV": 2.67, "polarisation_of_plasmon_and_onset": "along c", "lowest_plasmon_eV": 16.8, "interband_onset_eV": null, "reflectance_percent": {"450 nm": 50, "550 nm": 49, "633 nm": 50, "650 nm": 51}, "permittivity_at_633_nm": {"ε1": -0.34, "ε2": 16}, "interband_ε2": {"0.5 eV": 69, "0.75 eV": 31, "1 eV": 22, "1.25 eV": 15, "1.5 eV": 20, "2 eV": 15, "3 eV": 10, "5 eV": 6.1}, "plasmonic_quality_−ε1/ε2_at_633_nm": 0.02, "colour_CIELAB": {"L*": 76, "a*": 1, "b*": 0, "C*": 1}, "sunlight_absorbed_by_an_opaque_piece_percent": 46, "daylight_through_a_10_nm_film_percent": 30, "width_of_hyperbolic_range_eV": 0.0, "absorption_of_a_small_sphere_in_water_um2_per_um3": {"400 to 700 nm": 19, "700 to 1350 nm": 6.7}, "mean_interband_ε2_from_800_to_2500_nm": 27}, "structure": {"cell": {"a": 5.785, "c": 25.666}, "sites": [["Ba", "3a", 0, 0, 0], ["Ba", "6c", 0, 0, 0.1406], ["Pd", "3b", 0, 0, 0.5], ["Pd", "18h", 0.1635, 0.8365, 0.4072], ["Al", "6c", 0, 0, 0.3312]], "relaxed_in": "r²SCAN", "starting_structure": "a guess, made by putting other elements into a structure that a learned potential had relaxed, and scaling its cell"}, "ground_state": {"method": "r²SCAN", "program": "dft", "energy_above_hull_meV_per_atom": 10, "magnetic_order": "none"}, "notes_on_the_results": {"notes": ["The free electrons' plasma energy is 3.20 eV (2.7 across c and 4.1 along c). The plasmon is given for light polarised along c, where the crystal conducts best. That polarisation's ε₁ first rises through zero at 7.39 eV, but with an ε₂ of 2.0 that is too damped to count as a plasmon. With such a loss a zero counts only if its width is under a fifth of its energy, and this one's width is 2.20 eV. The lowest zero that is sharp, or has little loss, is the plasmon at 16.80 eV.", "For light polarised along c, the ε₂ of the transitions between bands is already over 1 at 0.3 eV, the lowest energy that is looked at, so no onset is given. A clear window, in which it stays under 1 just above the plasmon, is looked for only where the plasmon lies under 5 eV.", "At 633 nm, by axis, ε is 2.0 + 15i across c and −5.0 + 17i along c. Depending on the polarisation, it reflects 46% across c and 58% along c, a contrast of 12 points.", "The absorption of a small sphere of it in water has no strong, clear peak between 0.5 and 5 eV, but rises to 79 μm² per μm³ by 5 eV. The sphere's plasmon needs ε₁ near −3.5 and a small ε₂.", "From 1.09 eV to 2.62 eV, ε₁ is negative for one polarisation and positive for another, and that is the widest of several such stretches. But to count as hyperbolic it has to be larger in size than ε₂ in both, and no such range is 0.05 eV wide. Within that stretch it comes nearest at 1.32 eV, where ε is 8.0 + 17i across c and −7.8 + 16i along c."]}, "run_times": {"this_property": ["r²SCAN single point with independent-particle optics (12 atoms, 256 k-points, 203 bands, k·p interpolation between the k-points): 1.8 min on 4 vCPUs (AMD EPYC)."]}}